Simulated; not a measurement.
{"formula": "TmCo5P3", "space_group": "Pnma", "property": "Bader charges", "method": {"name": "r²SCAN, with Bader's analysis of the density", "program": "our DFT code", "known_error": "In our tests on ten compounds of lanthanides with 4f in the core, our DFT code's charge on the lanthanide was 0.03 to 0.08 e higher than VASP's, and no other element's differed by more."}, "notes": ["Sites are numbered by element in the order of the structure's list, and are given only where an element's atoms differ by 0.05 e or more.", "A Bader charge is not an oxidation state: in a salt it's usually smaller, and in an alloy it also counts how the atoms share the space.", "Our own script averages the atoms' charges, and gives any maximum of the density on a bond between two like atoms of a non-metal or metalloid to those atoms.", "Electrons between the atoms, as in an electride, count as an atom's unless the density has a maximum there.", "The remaining notes are on the crystal's structure and ground state.", "Tm is calculated as trivalent, with its 4f electrons held in the core, so their moment and levels are left out. Its PAW file is pslibrary's, regenerated with an added f projector that was set by agreement with VASP.", "r²SCAN can give a metal moments that are too large, or that the real one lacks, and can choose the wrong order."], "caution": "The crystal's structure or ground state is in some doubt; see the notes after the results.", "values": {"mean_charges_e": {"Tm": 1.67, "Co": 0.09, "P": -0.71}, "charges_of_unlike_sites_e": {"Co1": 0.06, "Co2": 0.01, "Co3": 0.02, "Co4": 0.0, "Co5": 0.39, "P1": -0.64, "P2": -0.74, "P3": -0.76}, "mean_basin_volumes_Å3": {"Tm": 12.9, "Co": 10.4, "P": 13.9}}, "structure": {"cell": {"a": 11.606, "b": 3.628, "c": 10.138}, "sites": [["Tm", "4c", 0.2021, 0.25, 0.0814], ["Co", "4c", 0.1758, 0.25, 0.779], ["Co", "4c", 0.1982, 0.25, 0.3829], ["Co", "4c", 0.4322, 0.25, 0.9669], ["Co", "4c", 0.4869, 0.25, 0.593], ["Co", "4c", 0.4922, 0.25, 0.2136], ["P", "4c", 0.1136, 0.25, 0.5808], ["P", "4c", 0.3673, 0.25, 0.7696], ["P", "4c", 0.3913, 0.25, 0.3984]], "relaxed_in": "r²SCAN", "starting_structure": "a calculated one from the Materials Project"}, "ground_state": {"method": "r²SCAN", "program": "our DFT code", "energy_above_hull_meV_per_atom": 0, "magnetic_order_without_4f_moments": "antiferromagnetic", "kind_of_order_is_decided_in_this_method": false}, "notes_on_the_results": {"notes": ["The remaining notes are on the crystal's structure and ground state.", "The magnetic order is undecided, since the lowest states are too close to rank with confidence."]}, "run_times": {"this_property": ["Our DFT code, r²SCAN single point with Bader charges (36 atoms, 240 k-points, spin-polarised): 10 min on 16 vCPUs (Intel Xeon)."]}}